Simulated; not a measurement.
{"formula": "Sc4As3S", "space_group": "Cmmm", "property": "orbital make-up of the electronic states", "method": {"name": "r²SCAN, with Löwdin's projections of the states", "program": "our DFT code", "known_error": "In our tests on 61 crystals, our DFT code and VASP agreed within 0.05 eV on a centre and 1 point on a share nine times in ten, but another choice of orbitals often changes a share by 10 to 60% of itself, and typically moves a centre by 0.1 eV, or by 0.3 for an early metal's d and 0.7 for a metal's p."}, "notes": ["Our DFT code projects the states on free atoms' orbitals, made orthogonal by Löwdin's method, and our own script averages over energy, so counts and shares are approximate.", "A shell's centre is the mean energy of the middle 80% of its filled states, over all its element's atoms, and its marks are the means around their 10% and 90% points. Its count includes its share of the bonds, so a formally empty shell has one too.", "Energies are from the Fermi level, and states are counted down to −17 eV. A shell may have gaps between its marks, so its centre is a mean and needn't be a level. Weight in a distant band can pull a mark far out, and the centre too.", "Densities of states are of both spins, and are converged to about 5%, except beside narrow peaks and in dips. Those at the Fermi level are averaged over about 0.1 eV, so beside a steep edge they take in its tail.", "The rest of the states lies in shells that aren't named, such as most elements' outer s, or in no orbital, as between the atoms. Most metals' empty p shells aren't projected on, so their neighbours' counts and shares take in part of that weight.", "The d shell of Sc is wide enough to take in part of the neighbours' states, so its weight in the filled states and at the Fermi level can be too high."], "values": {"filled_shells": {"Sc 3d": {"electrons_per_atom": 1.8, "centre_eV": -3.23, "lower_mark_eV": null, "upper_mark_eV": -0.9}, "As 4s": {"electrons_per_atom": 1.6, "centre_eV": -11.36, "lower_mark_eV": -12.0, "upper_mark_eV": -10.5}, "As 4p": {"electrons_per_atom": 4.1, "centre_eV": -3.23, "lower_mark_eV": -5.0, "upper_mark_eV": -2.0}, "S 3p": {"electrons_per_atom": 4.8, "centre_eV": -5.07, "lower_mark_eV": -5.9, "upper_mark_eV": -3.4}}, "states_at_the_fermi_level_per_eV_per_atom": 0.23, "mean_states_per_eV_per_atom_in_ranges_from_the_fermi_level": {"−1.5 to 0 eV": 0.13, "−0.3 to 0 eV": 0.2, "0 to 0.3 eV": 0.31, "0 to 1.5 eV": 0.66}, "shares_at_the_fermi_level_percent": {"Sc 3d": 83, "As 4p": 9, "S 3p": 2, "the rest": 5}, "states_at_the_fermi_level_per_eV_per_atom_of_its_element": {"Sc 3d": 0.38, "As 4s": 0.001, "As 4p": 0.059, "S 3p": 0.042}}, "structure": {"cell": {"a": 7.663, "b": 10.818, "c": 3.827}, "sites": [["Sc", "4g", 0.2505, 0, 0], ["Sc", "4j", 0, 0.2499, 0.5], ["As", "2c", 0.5, 0, 0.5], ["As", "4e", 0.25, 0.25, 0], ["S", "2d", 0, 0, 0.5]], "relaxed_in": "r²SCAN", "starting_structure": "a calculated one from the Alexandria database"}, "ground_state": {"method": "r²SCAN", "program": "our DFT code", "energy_above_hull_meV_per_atom": 3, "magnetic_order": "none"}, "notes_on_the_results": {"notes": ["Part of Sc 3d lies far down, among the s bands, which pull its lower mark down to −8.3 eV, so that isn't given as a value.", "Within 1.5 eV of the Fermi level the density of states, per eV and atom and averaged over about 0.1 eV, is highest (1.31) at the upper end of that range. Within 1.5 eV of the Fermi level it is lowest (0.068) at −0.90 eV."]}, "run_times": {"this_property": ["Our DFT code, r²SCAN single point with density of states (8 atoms, 324 k-points, 2,057-point k-mesh for the density of states): 20 s on 16 vCPUs (AMD EPYC)."]}}